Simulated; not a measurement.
{"formula": "Be2SiO4", "space_group": "R-3", "property": "the elastic constants, and the bulk, shear and Young's moduli", "method": {"name": "small strains, starting from the crystal as relaxed in PBE+D3", "program": "our DFT code", "run_in": "PBE+D3", "as_run": ["Our DFT code strained the relaxed crystal, in PBE+D3."], "in_general": "The cell is strained slightly along each independent direction, its atoms are relaxed, and the elastic constants are read from the stresses, in the ground state's own method and magnetic order. The moduli are Hill's means for a dense polycrystal at 0 K. They say how a perfect crystal gives at first, and nothing of when it yields or breaks. Our DFT code, VASP or ABINIT gives the forces and stresses, and our own scripts fit the constants to them. Outside our DFT code they also relax the atoms, and they correct VASP's stress for its cutoff."}, "notes": ["Our DFT code strained the relaxed crystal, in PBE+D3."], "structure": {"cell": {"a": 12.494, "c": 8.265}, "sites": [["Be", "18f", 0.0159, 0.2101, 0.4156], ["Be", "18f", 0.0177, 0.2119, 0.0844], ["Si", "18f", 0.0162, 0.2117, 0.7499], ["O", "18f", 0.0004, 0.6676, 0.5834], ["O", "18f", 0.087, 0.2087, 0.5841], ["O", "18f", 0.0877, 0.2093, 0.2497], ["O", "18f", 0.0882, 0.2099, 0.9159]], "relaxed_in": "PBE+D3", "starting_structure": "a measured one from the Crystallography Open Database"}, "values": {"bulk_modulus_in_GPa": 182, "shear_modulus_in_GPa": 97, "Young's_modulus_in_GPa": 247}, "notes_on_the_results": {"notes": ["Elastic constants in GPa (atoms relaxed under strains of about 1%, x along a and y in the plane of a and b): C₁₁ = 315, C₁₂ = 135, C₁₃ = 88.4, C₃₃ = 382, C₄₄ = 85.5, C₁₄ = 0.3, C₁₅ = 0.0.", "A polycrystal, by Hill's mean: bulk modulus 182 GPa, shear modulus 96.9 GPa, Young's modulus 247 GPa, Poisson's ratio 0.27."]}, "run_times": {"this_calculation": ["Our DFT code, PBE+D3 relaxation in a fixed cell for the elastic constants, 5 runs (42 atoms, 4×4×4 k-mesh): from 5 s (1 step) to 31 s (4 steps) on 16 vCPUs, summing to 1.7 min."]}}